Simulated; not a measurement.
{"formula": "ScIrH3", "space_group": "Cmcm", "property": "Mössbauer parameters", "of": {"nucleus": "193Ir"}, "method": {"name": "r²SCAN", "program": "dft", "known_error": "These runs use's own PAW data, which differ from the ground state's."}, "notes": ["Spin–orbit coupling is left out, which can move the gradients at and beside Ir. In our tests it moved some heavy elements' by next to nothing, and Bi's in Bi₂Se₃ by over half."], "values": {"sites": {"Ir": {"isomer_shift_mm_per_s": 0.45, "quadrupole_splitting_mm_per_s": 3.41, "Vzz_1e21_V_per_m2": 22.1, "asymmetry": 0.09, "Vzz_axis": "along a (towards a neighbouring H)"}}}, "structure": {"cell": {"a": 3.684, "b": 10.816, "c": 4.439}, "sites": [["Sc", "4c", 0, 0.1235, 0.25], ["Ir", "4c", 0, 0.4159, 0.25], ["H", "4c", 0, 0.914, 0.25], ["H", "8f", 0, 0.308, 0.5127]], "relaxed_in": "r²SCAN", "starting_structure": "a calculated one, made by putting other elements into a structure from the Materials Project or the Crystallography Open Database and relaxing it with the learned potential PET-OMat"}, "ground_state": {"method": "r²SCAN", "program": "dft", "energy_above_hull_meV_per_atom": 0, "magnetic_order": "none"}, "notes_on_the_results": {"notes": ["The parameters are for atoms at rest. Velocities are for the γ ray of 73 keV. The splitting has the sign of eQVzz, for the ground level's tabulated quadrupole moment Q of +751 mb (Stone, IAEA, INDC(NDS)-0833, 2021).", "By Löwdin's projections in the DFT code, Ir's d orbitals hold 8.07 electrons, and dxy + dx²−y² − (dxz + dyz)/2 − dz² is −0.13, with z along the axis of Vzz. These counts move charge from anions to cations, so they compare only between sites with like neighbours, and to about 0.03 electron. A positive imbalance makes Vzz more positive, but uneven p orbitals, which aren't counted, often outweigh it.", "The isomer shift is against Ir metal, from the density at the nucleus by a straight line that is fitted to the measured shifts of 7 sites. So few sites make the known error itself unsure, and five of them are complex ions, which we calculated in salts of our own choice."]}, "run_times": {"this_property": ["r²SCAN single point with electric field gradients (10 atoms, 4,752 k-points): 1.9 min on 4 vCPUs (Intel Xeon).", "r²SCAN single point with electric field gradients on a coarser k-mesh as a check (10 atoms, 2,058 k-points): 46 s on 4 vCPUs (Intel Xeon).", "r²SCAN single point (10 atoms, 1,050 k-points): 14 s on 4 vCPUs (AMD EPYC).", "Together these used 11 vCPU-minutes."]}}